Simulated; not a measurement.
{"formula": "Rh5Ga4Sn", "space_group": "P4/mmm", "property": "plasma frequency and Fermi velocity", "method": {"name": "r²SCAN", "program": "The DFT code and BoltzTraP2 26.3.1", "known_error": "In our tests on 28 metals, its plasma frequencies missed the measured ones by 13% in the median and were mostly too high, most of all in the magnets Fe and FeSn, at 1.7 and 2.6 times the measured."}, "notes": ["BoltzTraP2 interpolated the bands from 6336 irreducible k-points. The sums over the Fermi surface are at 300 K, without spin–orbit coupling. The plasma frequency is Drude's, unscreened. All electrons are taken to have one mean free path λ, which isn't calculated. Correlations that make electrons heavier are left out."], "values": {"plasma_frequency_eV": 4.11, "rms_fermi_velocity_1e5_m_per_s": 5.34, "resistivity_times_mean_free_path_1e-16_ohm_m2": 17.5, "lowest_plasma_frequency_eV": 4.06, "highest_plasma_frequency_eV": 4.19, "resistivity_times_mean_free_path_along_best_axis_1e-16_ohm_m2": 17.4, "resistivity_times_mean_free_path_along_worst_axis_1e-16_ohm_m2": 17.6}, "structure": {"cell": {"a": 2.997, "c": 15.841}, "sites": [["Rh", "1a", 0, 0, 0], ["Rh", "2g", 0, 0, 0.1893], ["Rh", "2g", 0, 0, 0.3815], ["Ga", "2h", 0.5, 0.5, 0.0955], ["Ga", "2h", 0.5, 0.5, 0.2873], ["Sn", "1d", 0.5, 0.5, 0.5]], "relaxed_in": "r²SCAN", "starting_structure": "a calculated one from the Alexandria database"}, "ground_state": {"method": "r²SCAN", "program": "dft", "energy_above_hull_meV_per_atom": 44, "magnetic_order": "none"}, "notes_on_the_results": {"notes": ["The plasma frequency is 4.06 eV in the ab plane and 4.19 along c, with a root mean square of 4.11. On their own k-mesh, these sums have 0.32 states per eV and atom at the Fermi level.", "The resistivity times λ is 17.4 × 10⁻¹⁶ Ω m² in the ab plane and 17.6 along c, with a harmonic mean of 17.5."]}, "run_times": {"this_property": ["r²SCAN single point with band energies (10 atoms, 324 k-points, bands at 63 k-points): 20 s on 4 vCPUs (AMD EPYC).", "r²SCAN single point with band energies, 15 runs (10 atoms, 324 k-points): from 9 s (bands at 156 k-points) to 24 s (bands at 1,267 k-points) on 16 vCPUs (AMD EPYC), summing to 4.5 min.", "BoltzTraP2, band interpolation and Boltzmann transport, 5 runs (10 atoms): from 8 s (10 bands, 63 irreducible k-points) to 41 s (12 bands, 2,277 irreducible k-points) on 4 vCPUs (AMD EPYC), summing to 80 s.", "BoltzTraP2, band interpolation and Boltzmann transport (10 atoms, 12 bands, 6,336 irreducible k-points): 3.1 min on 32 vCPUs (Intel Xeon).", "Together these used 2.9 vCPU-hours."]}}